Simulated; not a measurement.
{"property": "XPS core-level shifts at a defect", "host": "β-Si₃N₄", "formula": "Si3N4", "space_group": "P6_3/m", "defect": "Ti on a site of Si next to an interstitial H", "symbol": "Ti_Si–H_i(+1)", "charge": 1, "series": ["Core-level shifts of Ti in β-Si₃N₄", "Core-level shifts of the host's atoms around a guest on a site of Si next to an interstitial H in β-Si₃N₄"], "method": "Every value is calculated by DFT, and not measured, in the plane-wave PAW program VASP 6.6.1. The cell has 168 sites, on a lattice from r²SCAN in our DFT code, with one mean-value k-point, a cutoff of 410 eV and the PAW files H, N, Si_GW and Ti_sv. The start is the lowest state of this charge in an earlier search of many sites, shapes and spins, in r²SCAN and HSE06. Its relaxation is in the meta-GGA r²SCAN, as a closed shell. That state's bonds, charges and core levels are used to choose at most three atoms, within 5.5 Å of the defect. On that structure, r²SCAN, the screened hybrid HSE06 and the GGA PBEsol give each one's binding energy as the difference of two total energies (ΔSCF), without and with a whole core hole. Its electron leaves the cell, the valence electrons relax, and the atoms and the other core electrons are held. The hole has no spin, and there is no spin–orbit coupling. Such an energy holds a constant of the PAW file, so only its shift is given, from a reference in the same supercell. Our own code aligns each cell with the perfect one by its far atoms' core levels, and takes out the potential of a charged defect's images, as Kumagai and Oba's point charges (Phys. Rev. B 89, 195205) in the crystal's calculated static permittivity. Bader charges are from critic2, with the smooth valence density summed in the whole density's basins, so they can differ from all-electron ones. The warm-ups start from neutral atoms' density, which in a charged cell draws a harmless warning from VASP's mixer (BRMIX).", "definitions": "A positive shift is to a higher binding energy. It's that between two peaks of one sample, with one Fermi level, in the limit of few defects. A defect that moves the Fermi level also moves all the peaks together, which isn't counted. A charged defect's own potential is counted, with no screening by free carriers or by a nearby defect of the other sign. The initial-state part is from the Kohn–Sham core level in the ground state, and the screening part is the rest, which is negative where the electrons screen the hole better than at the reference. The final state is the one that an SCF with a closed shell reached, and there are no satellites, widths or intensities. Few atoms lie beside a dilute defect, so a shift doesn't show that its peak could be seen. A small v is a vacancy.", "lab_check": "This method missed its lab check, whose mark was a mean miss of 25%. On 36 shifts of a host's atom with one or two known bonds changed, r²SCAN's mean miss was 0.63 eV, or 56% of the measured shifts' mean size (59% in HSE06 and 52% in PBEsol). Of the 34 that were measured at 0.3 eV or more, it gave 33 the right sign and 1 almost no shift, but it gave the smaller shift of Si–H in silicon the wrong sign. All are lines of O, C, Si, Ge or As, so no metal's line was checked, and none was measured at a lone defect in a bulk crystal. They are of the same bond at a surface, at an interface or in a film, where its strain, screening and charge differ. Our shift was too large in 13 of the 14 where our defect was charged (mostly O–H), and too small in 15 of the 22 where it was neutral. On 6 shifts between two forms of a guest, mostly in heavily doped or implanted samples, r²SCAN's mean miss was 2.55 eV (89%), with every sign right. Most of that miss is from two shifts in SiO₂ between forms of opposite charge, which it made about 2.5 times too large.", "known_error": "In our tests in r²SCAN, a cell about twice as large moved 35 shifts at 16 charged defects by a mean 0.02 eV (1.5% of their mean size) and at most 0.08, and 12 shifts at 6 neutral ones by a mean 0.04 eV (6%) and at most 0.15, at a deep defect in silicon. A cutoff of 600 eV with harder PAW files for the light elements moved 20 shifts by a mean 0.01 eV (0.7%). Like atoms' core levels in the perfect cells differ by up to 0.04 eV, and mostly by under 0.01, so a shift of under 0.1 eV means little. Searching 61 defects again, with three times the random moves, found a lower state at 7 of their 183 stable charges (4%).", "notes": ["H has no core level.", "In our tests on a few gas molecules, the frozen core of this PAW file for Si made Si 2p shifts about 10% larger than all-electron ΔSCF's in PySCF with bonds to F or Cl, and about 20% with bonds to O."], "lines": [{"line": "Ti 2p", "atom": "Ti1", "which": "the defect's own Ti", "neighbours_in_r²SCAN": "4 N at 1.85 to 2.00 Å and 1 H at 2.27 Å", "Bader_charge_in_r²SCAN_e": 2.03, "against": "the line of Ti_Si(0) in the same crystal", "note": "With the hole the lowest empty level lies only 0.17 eV in PBEsol above the highest filled one, at this k-point. So some charge may have fallen towards that hole, or another final state may lie close by, and this shift is less sure.", "shift_eV": {"r²SCAN": 0.73, "HSE06": 0.77, "PBEsol": 0.69}, "agreement_between_methods": "The three methods agree on the sign. They span 0.08 eV, or 11% of their mean size.", "parts_in_r²SCAN_eV": {"initial_state": 0.82, "screening": -0.09}, "alignment_and_images_included_in_r²SCAN_eV": 0.44, "reference_sites_in_r²SCAN": [{"neighbours": "4 N at 1.88 Å", "Bader_charge_e": 2.04}]}, {"line": "N 1s", "atom": "N3", "which": "an N that is bonded to H, and is on or near a site of its own, 1.1 Å from the nearest part of the defect", "neighbours_in_r²SCAN": "1 H at 1.07 Å, 2 Si at 1.78 to 1.79 Å and 1 Ti at 2.00 Å", "Bader_charge_in_r²SCAN_e": -1.98, "against": "the line of N on the same kind of site in the perfect crystal", "shift_eV": {"r²SCAN": 1.6, "HSE06": 1.66, "PBEsol": 1.48}, "shift_from_the_mean_line_of_all_its_sites_eV": {"r²SCAN": 1.3, "HSE06": 1.36, "PBEsol": 1.2}, "agreement_between_methods": "The three methods agree on the sign. They span 0.18 eV, or 11% of their mean size.", "parts_in_r²SCAN_eV": {"initial_state": 1.7, "screening": -0.1}, "alignment_and_images_included_in_r²SCAN_eV": 0.46, "reference_sites_in_r²SCAN": [{"share": 0.75, "neighbours": "3 Si at 1.73 to 1.74 Å", "Bader_charge_e": -2.31, "shift_from_the_mean_eV": 0.1}, {"is_this_atom's": true, "share": 0.25, "neighbours": "3 Si at 1.73 Å", "Bader_charge_e": -2.31, "shift_from_the_mean_eV": -0.3}]}, {"line": "Si 2p", "atom": "Si9", "which": "of the Si at and around the defect, the one with the largest initial-state shift, which is on or near a site of its own, 2.2 Å from the nearest part of the defect", "neighbours_in_r²SCAN": "4 N at 1.71 to 1.79 Å", "Bader_charge_in_r²SCAN_e": 3.08, "against": "the line of Si in the perfect crystal", "shift_eV": {"r²SCAN": 0.82, "HSE06": 0.84, "PBEsol": 0.78}, "agreement_between_methods": "The three methods agree on the sign. They span 0.06 eV, or 7% of their mean size.", "parts_in_r²SCAN_eV": {"initial_state": 0.83, "screening": -0.01}, "alignment_and_images_included_in_r²SCAN_eV": 0.45, "reference_sites_in_r²SCAN": [{"neighbours": "4 N at 1.73 to 1.74 Å", "Bader_charge_e": 3.08}]}], "structure_in_r²SCAN": {"shape": "One Ti lies on a 4-fold site of Si, with 4 N at 1.85 to 2.00 Å and 1 H at 2.27 Å. One H lies between the sites, with 1 N at 1.07 Å. Those two atoms are 2.27 Å apart.", "largest_force_eV_per_Å": 0.03, "triplet_above_the_closed_shell_at_this_structure_and_k_point_eV": 3.25, "nearest_and_most_shifted_atoms": {"columns": "atom, x, y and z (Å from the defect's middle), Bader charge (e), and initial-state shift (eV; N 1s, Si 2p and Ti 2p) from its own site in the perfect crystal, or for one of the defect's own atoms from its reference", "rows": ["Ti1 -0.732 0.601 -0.623 +2.03 +0.82", "H2 0.732 -0.601 0.623 +0.48 –", "N3 0.811 -0.660 -0.445 -1.98 +1.70", "N4 0.700 -0.561 2.271 -2.27 +1.08", "N5 -0.717 1.536 -2.214 -2.02 +0.30", "N6 -2.166 -0.580 -0.592 -2.02 +0.57", "N7 -0.710 1.507 1.003 -2.03 +0.43", "Si8 0.516 -2.413 -0.592 +3.08 +0.75", "Si9 2.401 0.139 -0.595 +3.08 +0.83", "Si10 0.493 -2.311 2.335 +3.08 +0.64", "N11 -0.312 -2.799 0.871 -2.31 +0.65", "Si12 2.319 0.134 2.334 +3.08 +0.64", "N13 3.165 -0.312 0.878 -2.31 +0.64", "Si14 -0.710 0.492 2.385 +3.08 +0.54", "Si15 -0.699 0.487 -3.566 +3.09 +0.38", "Si16 -0.892 3.243 -2.088 +3.09 +0.39", "N17 2.060 1.832 -0.592 -2.31 +0.81", "N18 0.690 -0.553 -3.434 -2.31 +0.69"]}, "references": {"Ti_Si(0)": "One Ti lies on a 4-fold site of Si, with 4 N at 1.88 Å."}, "primitive_cell_Å": ["0.0000 0.0000 -2.9061", "3.8027 -6.5865 0.0000", "-7.6055 0.0000 0.0000"], "supercell_matrix": [[0, 2, 1], [0, 1, -1], [-4, -1, 0]], "nearest_image_Å": 13.2}, "run_times": ["r²SCAN relaxation in VASP, with core levels and a triplet's single point, 2 runs (168 to 169 atoms): 485 to 665 s each on 16 vCPUs (AMD EPYC).", "r²SCAN relaxation of the perfect cell in VASP, with core levels and Bader charges (168 atoms): 447 s on 16 vCPUs (AMD EPYC).", "r²SCAN single point in VASP, and its Bader charges in critic2, 3 runs (168 to 169 atoms): 176 to 265 s each on 16 vCPUs (AMD EPYC, Intel Xeon).", "r²SCAN single points without a core hole and with each, in VASP, from a semilocal warm-up, 4 runs (168 to 169 atoms): 382 to 1,794 s each on 16 vCPUs (AMD EPYC).", "HSE06 single point without a core hole, in VASP, from a semilocal warm-up, 3 runs (168 to 169 atoms): 684 to 847 s each on 16 vCPUs (AMD EPYC, Intel Xeon).", "HSE06 single point with a core hole, in VASP, from a semilocal warm-up, 7 runs (168 to 169 atoms): 758 to 6,752 s each on 16 vCPUs (AMD EPYC, Intel Xeon).", "PBEsol single points without a core hole and with each, in VASP, from a semilocal warm-up, 4 runs (168 to 169 atoms): 148 to 841 s each on 16 vCPUs (AMD EPYC, Intel Xeon).", "PBEsol single point without a core hole, in VASP, from a semilocal warm-up (168 atoms): 168 s on 16 vCPUs (AMD EPYC)."]}